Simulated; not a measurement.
{"formula": "Ba2YCu4O8", "space_group": "Cmmm", "property": "surface energy and work function", "of": {"face": "(0 0 1)", "terminations": ["Ba2YO2, with Cu4O6 at 1.93 Å beneath it as cut", "Cu4O6, with Ba2YO2 at 1.93 Å beneath it as cut"]}, "method": {"name": "r²SCAN on a slab", "program": "dft", "known_error": "In our r²SCAN tests on four faces of Fe and Ni, work functions were 0.25 to 1.0 eV too low, and Fe's mean surface energy matched measurement; other magnets' are untested."}, "notes": ["The slab was started in the crystal's magnetic order, and no other was tried at the face.", "The surface stress is rough: in our test on one face of a metal, it went from 0.8 to 1.9 N/m with the mesh and the thickness.", "The moments are sizes, for each element's outermost atoms, however deep those lie. Each is within a sphere whose radius is about 0.4 of its atom's shortest bond, so a change in that bond at the face changes the value by that alone.", "The cut breaks 15.3 Ba–O (2.74 to 2.96 Å), 3.8 Cu–O (1.94 Å) and 3.8 Y–O (2.40 Å) bonds per nm², for the two new faces together.", "The slab's two sides differ, so its energy and stress are their means, and any pair of numbers is in the order of the terminations.", "The slab is bare and stoichiometric. A learned potential (PET-OMat) chose its cut and starting positions, from which r²SCAN relaxed it, with its middle held. A reconstruction may have been missed, and no other thickness was tried.", "The remaining notes are on the crystal's structure and ground state.", "Without a U, r²SCAN can turn an insulating oxide or halide with moments into a metal.", "r²SCAN can give a metal moments that are too large, or that the real one lacks, and can choose the wrong order."], "caution": "The crystal's structure or ground state is in some doubt; see the notes after the results.", "structure": {"cell": {"a": 3.854, "b": 27.102, "c": 3.857}, "sites": [["Ba", "4i", 0, 0.1352, 0], ["Y", "2a", 0, 0, 0], ["Cu", "4j", 0, 0.2872, 0.5], ["Cu", "4j", 0, 0.4389, 0.5], ["O", "4i", 0, 0.4472, 0], ["O", "4j", 0, 0.0525, 0.5], ["O", "4j", 0, 0.2182, 0.5], ["O", "4j", 0, 0.3543, 0.5]], "relaxed_in": "r²SCAN", "starting_structure": "a measured one from the Crystallography Open Database", "slab": {"atoms": 90, "thickness_A": 11.6, "surface_cell": {"a": 7.71, "b": 13.69, "gamma": 81.9}}}, "values": {"mean_surface_energy_J_per_m2": 1.19, "work_function_eV": [1.52, 6.09], "mean_tensile_surface_stress_averaged_over_directions_N_per_m": 1.5, "outer_atoms_move_out_from_slab_middle_A": [{"Ba": -0.18, "O": 0.12, "Y": -0.17}, {"O": {"least": -0.13, "greatest": 0.03}, "Cu": {"least": -0.04, "greatest": 0.13}}], "moment_within_spheres_of_topmost_atoms_μB": [{"Cu": 0.47}, {"Cu": {"least": 0.07, "greatest": 0.49}}], "their_moment_within_spheres_in_the_crystal_μB": [{"Cu": {"least": 0.02, "greatest": 0.47}}, {"Cu": {"least": 0.02, "greatest": 0.47}}]}, "ground_state": {"method": "r²SCAN", "program": "dft", "energy_above_hull_meV_per_atom": 0, "magnetic_order": "antiferromagnetic"}, "notes_on_the_results": {"notes": ["The remaining notes are on the crystal's structure and ground state.", "Learned potentials relaxed some other structures of this formula and put them higher, and DFT didn't calculate them, so one may still be lower."]}, "run_times": {"this_property": ["The learned potential PET-OMat, first guess at the structure, which DFT may not use (30 atoms): 16 s on 4 vCPUs (AMD EPYC).", "The learned potential PET-OMat, screening and relaxations of candidate slabs, 4 runs: from 90 s (at most 96 atoms, 1 face) to 4.5 min (at most 135 atoms, 4 faces) on 16 vCPUs (AMD EPYC), summing to 11 min.", "r²SCAN relaxation in a fixed cell, 4 runs (spin-polarised, cell with vacuum): from 1.9 min (30 atoms, 49 k-points, 4 steps) to 5.6 min (90 atoms, 15 k-points, 7 steps) on 16 vCPUs (AMD EPYC), summing to 15 min.", "r²SCAN single point, 6 runs (spin-polarised): from 2.1 min (30 atoms, 500 k-points) to 9.9 min (90 atoms, 32 k-points, cell with vacuum) on 16 vCPUs, summing to 29 min.", "Together these used 15 vCPU-hours.", "These runs were for 3 cuts of its faces together."]}}